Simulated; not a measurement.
{"formula": "Au4SnSb", "space_group": "F-43m", "property": "plasma frequency and Fermi velocity", "method": {"name": "r²SCAN", "program": "The DFT code and BoltzTraP2 26.3.1", "known_error": "In our tests on 28 metals, its plasma frequencies missed the measured ones by 13% in the median and were mostly too high, most of all in the magnets Fe and FeSn, at 1.7 and 2.6 times the measured."}, "notes": ["BoltzTraP2 interpolated the bands from 72 irreducible k-points. The sums over the Fermi surface are at 300 K, without spin–orbit coupling. The plasma frequency is Drude's, unscreened. All electrons are taken to have one mean free path λ, which isn't calculated. Correlations that make electrons heavier are left out.", "The remaining notes are on the crystal's structure and ground state.", "Another structure of this formula, one from Alexandria in space group P1, lies 99 meV per atom below the crystal."], "structure": {"cell": {"a": 7.94}, "sites": [["Au", "16e", 0.625, 0.625, 0.625], ["Sn", "4a", 0, 0, 0], ["Sb", "4c", 0.25, 0.25, 0.25]], "relaxed_in": "r²SCAN", "starting_structure": "a calculated one from the Alexandria database"}, "values": {"plasma_frequency_eV": 4.98, "rms_fermi_velocity_1e5_m_per_s": 8.23, "resistivity_times_mean_free_path_1e-16_ohm_m2": 16.7}, "ground_state": {"method": "r²SCAN", "program": "dft", "energy_above_hull_meV_per_atom": 148, "magnetic_order": "none"}, "notes_on_the_results": {"notes": ["On their own k-mesh, these sums have 0.29 states per eV and atom at the Fermi level."]}, "run_times": {"this_property": ["r²SCAN single point with band energies, 2 runs (6 atoms, 7×7×7 k-mesh): 18 s (bands at 35 k-points) and 24 s (bands at 72 k-points) on 4 vCPUs (Intel Xeon).", "r²SCAN single point with band energies (6 atoms, 7×7×7 k-mesh, bands at 320 k-points): 19 s on 16 vCPUs (Intel Xeon).", "BoltzTraP2, band interpolation and Boltzmann transport, 2 runs (6 atoms): 11 s (4 bands, 35 irreducible k-points) and 14 s (5 bands, 72 irreducible k-points) on 4 vCPUs (AMD EPYC).", "Together these used 9.5 vCPU-minutes."]}}